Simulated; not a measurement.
{"formula": "Cu3VSe4", "space_group": "P-43m", "property": "point defect", "of": {"defect": "Se vacancy"}, "method": {"name": "r²SCAN supercell at one k-point, searched from several starting structures in PBEsol, corrected for its size, and set against HSE06's band edges", "program": "VASP 6.6.1, with our DFT code for the band edges and the permittivity, and pydefect 0.10.1 for the correction", "known_error": "Seven anion vacancies' levels were 0.6 eV from measured ones on average; formation energies were 0.5 eV off for Schottky and Frenkel pairs, nearly all in halides, and a like calculation of neutral oxygen vacancies was 0.8 eV off."}, "notes": ["Charges from +2 to 0 were calculated, in a supercell of 48 atoms whose images lie 9.7 Å apart. There, at one mean-value k-point, away from Γ, VASP relaxed six defect structures with PBEsol, and then, with r²SCAN, the best at each charge that the defect held. A relaxation stops, often at its first step in the second functional, once it is predicted to gain under 4 meV more in the first or 8 meV in the second, and that gain is counted. One that runs out of steps may have up to 50 meV left. The size correction (after Kumagai and Oba) uses a static permittivity of 8.1.", "The remaining notes are on the crystal's structure and ground state.", "r²SCAN puts Cu's and Ag's filled d levels too high, so such a compound's gap is typically 0.6 to 1.1 eV too narrow, and can close."], "caution": "Some of these results are doubtful; see the notes after them.", "values": {"host_band_gap_eV": 1.73, "stable_charges": [1, 0], "further_charges_may_be_stable": true, "transition_levels": [{"charges": "+1/0", "above_valence_band_eV": 0.8, "below_conduction_band_eV": 0.93}], "formation_energy_with_fermi_level_at_valence_band_top_eV": {"+1": 1.84, "0": 2.64}, "formation_energy_with_fermi_level_in_mid_gap_eV": 2.64, "growth_for_these_energies": {"favours_the_defect": "most", "chemical_potentials_from_elements_at_0_K_eV": {"Se": -0.81}, "in_equilibrium_with": ["elemental Cu", "solid V₃Se₄ from the Materials Project"]}, "opposite_growth": {"chemical_potentials_from_elements_at_0_K_eV": {"Se": 0.0}, "in_equilibrium_with": ["elemental Se"], "adds_to_formation_energy_eV": 0.81}, "unpaired_electrons": {"+1": 1, "0": 0}, "capture_of_a_carrier": {"charge_before": 1, "captures": "electron", "zero_phonon_line_eV": 0.94, "relaxation_energy_eV": 0.21, "mean_phonon_energy_meV": 13, "huang_rhys_factor": 15.2, "classical_barrier_to_nonradiative_capture_eV": 0.65, "emission_peak_if_radiative_eV": 0.73, "emission_width_at_300_K_eV": 0.25}}, "structure": {"cell": {"a": 5.582}, "sites": [["Cu", "3c", 0, 0.5, 0.5], ["V", "1b", 0.5, 0.5, 0.5], ["Se", "4e", 0.2573, 0.2573, 0.2573]], "relaxed_in": "r²SCAN", "starting_structure": "a calculated one from the Materials Project"}, "ground_state": {"method": "r²SCAN", "program": "our DFT code", "energy_above_hull_meV_per_atom": 0, "magnetic_order": "none"}, "notes_on_the_results": {"notes": ["Aligned by the mean electrostatic potential, HSE06's valence-band top lies 0.46 eV below r²SCAN's, and its conduction-band bottom 0.27 eV above r²SCAN's, whose gap is 0.99 eV with the supercell's settings. Unless it is said below, a deep level stays put while those edges move, so its depth changes by that edge's shift.", "At a charge of +1, with one unpaired electron and 71% of the atoms' spin on one V, its nearest V (at first 2.35 Å away) moves about 0.15 Å outwards, and its 3 nearest Cu (at first 2.39 Å away) move about 0.4 Å outwards. At a charge of 0, its nearest V (at first 2.35 Å away) moves about 0.2 Å outwards, and its 3 nearest Cu (at first 2.39 Å away) move about 0.05 Å inwards.", "At a charge of +1 the defect can capture an electron from the conduction-band bottom, which frees 0.94 eV. The atoms then move, by 6.9 amu^½ Å in mass-weighted distance, and give 0.21 eV to phonons, so the emission peaks at 0.73 eV. By the forces that set off that motion, the phonons' mean energy is 13 meV, and so the Huang–Rhys factor is 15. That makes the band 0.12 eV wide at half its height in the cold, and 0.25 eV at 300 K. The two states' parabolas cross 0.65 eV up, which is the classical barrier to capture without light. Any error in HSE06's gap passes into these energies. Stiff modes rule the phonons' mean energy, so the Huang–Rhys factor is a lower bound. In our tests in GaN, this method's emission peaks were 0.15 to 0.9 eV too low.", "No run was made at a negative charge, since the search stops where PBEsol shows no level of the defect's own for more electrons, so such a state isn't ruled out.", "With the Fermi level at the valence-band top, the formation energy is 3.30 eV at a charge of +2. By these runs that charge is never stable, and in a larger cell the defect may not keep it."]}, "run_times": {"this_property": ["Our DFT code, r²SCAN single point (8 atoms, 54 k-points): 7 s on 4 vCPUs (AMD EPYC).", "Our DFT code, HSE06 single point with band energies (8 atoms, 5×5×5 k-mesh, bands at 4 k-points): 63 s on 16 vCPUs (AMD EPYC).", "Our DFT code, r²SCAN single point with band energies (8 atoms, 108 k-points, bands at 4 k-points): 13 s on 4 vCPUs (Intel Xeon).", "Our DFT code, r²SCAN DFPT Γ-point phonons, permittivity and Born charges with their ground state (8 atoms, 128 k-points, further k-points of its own for the field's response): 59 s on 4 vCPUs (AMD EPYC 9R45).", "pydefect, finite-size charge corrections, 7 runs: 2 to 4 s each on 4 vCPUs, summing to 19 s.", "Its runs, timed or not, include those on the perfect crystal, and any on an element, but not those behind its hull of competing phases."]}}